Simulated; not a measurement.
{"material": "amorphous Ge₄₄Sb₂₀Te₃₀Se₆", "nominal_atomic_percent": {"Ge": 44.0, "Sb": 20.0, "Se": 6.0, "Te": 30.0}, "how_its_cells_were_made": "A learned potential (a NEP) cooled 6 melts of about 100 atoms (starting temperature 1200 K) at 0.7 K/ps, under 0.3 GPa, and another, PET-MAD, annealed them. VASP, in r²SCAN+rVV10 without spin, then relaxed each glass's atoms and volume at 0 K. The melts were cooled under a load, which was chosen to bring six trial glasses near their measured densities. So fast a quench leaves more disorder than a real glass has, and the composition may really crystallise or unmix.", "cell": "Number 5 of 6. One cell's values scatter about the glass's.", "atoms_in_the_cell": {"Ge": 44, "Sb": 20, "Se": 6, "Te": 30}, "structure": {"method": "A learned potential's quench, last relaxed in r²SCAN+rVV10 by our DFT code.", "cubic_cell_side_angstrom": 14.432, "positions_angstrom": {"Ge": [[10.12, 10.07, 2.96], [12.07, 1.8, 10.42], [7.42, 8.21, 13.74], [12.47, 5.6, 0.83], [6.52, 4.44, 6.82], [13.6, 0.27, 4.64], [12.73, 7.87, 0.09], [10.67, 10.92, 0.61], [14.1, 5.28, 4.38], [11.94, 8.5, 3.66], [0.9, 7.07, 5.47], [10.9, 3.96, 14.35], [6.6, 3.47, 2.13], [10.88, 0.3, 8.69], [8.74, 1.58, 8.74], [6.38, 1.52, 9.6], [13.6, 14.04, 11.31], [11.25, 12.31, 8.9], [7.31, 5.77, 8.89], [3.0, 1.02, 11.19], [4.76, 0.92, 7.82], [14.26, 7.78, 12.59], [10.96, 10.74, 6.91], [12.12, 6.04, 3.19], [12.79, 9.44, 5.84], [0.06, 2.7, 13.36], [1.57, 3.01, 11.41], [2.67, 13.82, 1.84], [7.47, 10.48, 5.47], [1.5, 13.88, 12.26], [4.5, 12.28, 4.83], [10.97, 11.15, 11.12], [0.22, 4.56, 0.56], [5.8, 13.62, 6.49], [13.71, 7.63, 7.23], [1.09, 5.77, 9.61], [10.48, 2.84, 2.13], [7.19, 3.07, 12.94], [2.84, 14.41, 8.99], [6.19, 8.96, 10.18], [4.64, 2.9, 6.39], [8.57, 11.61, 11.51], [14.18, 9.77, 10.96], [12.05, 2.11, 12.96]], "Sb": [[0.57, 0.5, 7.67], [10.96, 14.21, 13.97], [5.84, 11.7, 10.15], [2.29, 11.35, 12.1], [3.03, 11.71, 9.22], [8.4, 2.59, 6.26], [0.3, 11.2, 5.43], [3.16, 6.02, 6.33], [11.74, 5.8, 7.91], [6.09, 12.04, 2.61], [2.93, 5.32, 11.61], [4.36, 10.09, 1.38], [10.45, 4.34, 4.4], [14.31, 2.86, 9.23], [12.75, 3.66, 6.12], [12.71, 12.08, 12.95], [4.94, 11.36, 13.27], [4.63, 2.56, 3.73], [1.8, 9.16, 3.98], [6.54, 6.29, 4.84]], "Se": [[13.6, 9.15, 1.94], [13.36, 12.45, 3.62], [7.89, 5.42, 2.75], [10.51, 8.6, 14.24], [2.36, 3.6, 6.72], [5.44, 7.42, 8.53]], "Te": [[1.12, 8.49, 8.97], [7.6, 12.53, 8.06], [8.28, 1.58, 1.39], [9.75, 6.84, 6.08], [9.78, 11.98, 4.86], [2.51, 14.02, 4.51], [5.91, 3.98, 10.5], [9.95, 3.63, 9.8], [4.06, 5.52, 3.6], [11.79, 8.82, 10.24], [12.34, 1.05, 2.31], [4.84, 8.57, 12.46], [8.39, 8.05, 11.23], [5.08, 14.2, 1.03], [7.76, 8.99, 3.17], [1.12, 3.72, 2.83], [13.96, 12.58, 9.03], [1.86, 11.38, 1.39], [11.25, 0.63, 6.11], [7.13, 0.54, 4.69], [0.7, 0.36, 0.2], [9.11, 14.23, 11.79], [8.12, 11.09, 14.11], [5.5, 0.43, 11.84], [1.78, 6.54, 14.03], [8.89, 9.2, 7.58], [8.9, 5.23, 13.4], [5.14, 4.04, 0.05], [13.4, 5.65, 11.3], [4.02, 9.85, 5.73]]}}, "density": {"method": "The volume that VASP's r²SCAN+rVV10 gave after the learned potential's quench.", "known_error": "It was about 4% under the measured density in 32 chalcogenide glasses and films.", "g_per_cm3": 5.49}, "thermal_conductivity": {"method": "Calculated by the harmonic theory of Allen and Feldman, in r²SCAN+rVV10 without spin, by our plane-wave PAW DFT code. That relaxed the cell's atoms again at its volume, to 0.003 eV/Å, and found its force constants by perturbation theory, at 300 eV and Γ. They were interpolated to 4×4×4 wavevectors. The long-ranged forces of the Born charges are left out in this cell, where the filled and empty levels at that k-point, which may be a defect's, lie within 0.5 eV, and the levels there are smeared by 0.05 eV. A mode's diffusivity sums its couplings to the others by the heat flux, and we gave that sum's delta function a Gaussian's standard deviation of 0.36 meV, which is four spacings of the lower half of the modes. The modes have Bose–Einstein statistics, and the structure is frozen at every temperature. Anharmonicity, the long free paths of sound waves, any electrons' heat and a film's interfaces are left out.", "known_error": "It usually reads low, and it failed its check on changes. For about 35 chalcogenide glasses and films at room temperature, it gave a median of about 0.75 of the measured value, and 0.6 to 1.15 for eight in ten. Most bulk selenides read about 0.7, as did Ge₂Sb₂Te₅, the best-measured film, while one laboratory's films and two Te-rich glasses mostly read high. It followed the changes among bulk Ge–Ga–Se glasses, but among like tellurides it did worse than assuming none. Other temperatures are unchecked, and many such glasses soften or crystallise below 600 K.", "at_300_k_w_per_m_k": 0.161, "along_x_y_and_z_at_300_k_w_per_m_k": [0.156, 0.159, 0.168], "by_temperature_w_per_m_k": {"100 K": 0.147, "150 K": 0.155, "200 K": 0.159, "250 K": 0.16, "300 K": 0.161, "400 K": 0.162, "500 K": 0.162, "600 K": 0.163}}, "run_times": ["r²SCAN+rVV10 relaxation, perturbation theory and Allen–Feldman sums in our DFT code (100 atoms): 1,249 s on 16 vCPUs (AMD EPYC)."]}